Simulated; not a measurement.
{"formula": "Ba3Ag2S4", "space_group": "C2/m", "property": "infrared spectrum", "method": {"name": "r²SCAN+rVV10, from the harmonic vibrations at Γ and the Born charges, with the response to a field in r²SCAN", "program": "dft", "known_error": "In our tests of r²SCAN on 200 measured infrared and Raman lines of 41 crystals, half of the frequencies were within 1.6% and nine in ten within 7%, soft ones worst, but no intensity was compared with a measurement."}, "notes": ["By symmetry, the optical modes are 8Ag + 4Bg, seen in Raman spectra alone; and 4Au + 8Bu, seen in infrared spectra alone.", "Only a few kinds of bond are examined in naming a mode's motion, so it may also stretch others.", "The lines are at their harmonic, transverse frequencies. Stability away from Γ wasn't calculated. Intensities are areas, averaged over directions and for a mole of the formula as it's written. A relative one has the largest as 100, and is null where symmetry forbids the line. Brackets give the direction of the field that is absorbed. Only the main shares of the kinetic energy are given.", "The remaining notes are on the crystal's structure and ground state.", "r²SCAN+rVV10 puts Cu's and Ag's filled d levels too high, so such a compound's gap is typically 0.6 to 1.1 eV too narrow, and can close."], "caution": "Some of these results are doubtful; see the notes after them.", "structure": {"cell": {"a": 14.461, "b": 4.246, "c": 9.272, "beta": 124.04}, "sites": [["Ag", "4i", 0.3161, 0, 0.625], ["Ba", "2a", 0, 0, 0], ["Ba", "4i", 0.3662, 0, 0.278], ["S", "4i", 0.0833, 0, 0.4015], ["S", "4i", 0.32, 0, 0.9065]], "relaxed_in": "r²SCAN+rVV10", "starting_structure": "a calculated one from the Alexandria database"}, "values": {"infrared_active_lines": 12, "strongest_line_cm-1": 139, "its_intensity_km_per_mol": 715, "total_intensity_km_per_mol": 2898, "highest_polar_longitudinal_frequency_cm-1": 270, "lines": [{"frequency_cm-1": 52, "symmetry": "Au (∥ b)", "relative_intensity": 0, "raman_active": false, "kinetic_energy": "Ag 67%, Ba 29%"}, {"frequency_cm-1": 55, "symmetry": "Bu (⊥ b)", "relative_intensity": 0, "raman_active": false, "kinetic_energy": "Ag 53%, Ba 44%"}, {"frequency_cm-1": 58, "symmetry": "Bg", "relative_intensity": null, "raman_active": true, "kinetic_energy": "Ba 97%"}, {"frequency_cm-1": 63, "symmetry": "Ag", "relative_intensity": null, "raman_active": true, "kinetic_energy": "Ag 89%"}, {"frequency_cm-1": 70, "symmetry": "Ag", "relative_intensity": null, "raman_active": true, "kinetic_energy": "Ba 78%, Ag 20%"}, {"frequency_cm-1": 77, "symmetry": "Bg", "relative_intensity": null, "raman_active": true, "kinetic_energy": "Ag 90%"}, {"frequency_cm-1": 84, "symmetry": "Bu (⊥ b)", "relative_intensity": 3, "raman_active": false, "kinetic_energy": "Ag 56%, Ba 40%"}, {"frequency_cm-1": 85, "symmetry": "Au (∥ b)", "relative_intensity": 2, "raman_active": false, "kinetic_energy": "Ba 97%"}, {"frequency_cm-1": 89, "symmetry": "Ag", "relative_intensity": null, "raman_active": true, "kinetic_energy": "Ag 78%, Ba 19%"}, {"frequency_cm-1": 101, "symmetry": "Bu (⊥ b)", "relative_intensity": 5, "raman_active": false, "kinetic_energy": "Ba 81%"}, {"frequency_cm-1": 116, "symmetry": "Ag", "relative_intensity": null, "raman_active": true, "kinetic_energy": "Ba 89%"}, {"frequency_cm-1": 119, "symmetry": "Bu (⊥ b)", "relative_intensity": 22, "raman_active": false, "kinetic_energy": "Ba 86%"}, {"frequency_cm-1": 134, "symmetry": "Au (∥ b)", "relative_intensity": 93, "raman_active": false, "kinetic_energy": "S 89%", "motion": "stretches Ag–S"}, {"frequency_cm-1": 139, "symmetry": "Bu (⊥ b)", "relative_intensity": 100, "raman_active": false, "kinetic_energy": "S 78%, Ba 18%", "motion": "stretches Ag–S"}, {"frequency_cm-1": 158, "symmetry": "Bg", "relative_intensity": null, "raman_active": true, "kinetic_energy": "S 91%", "motion": "stretches Ag–S"}, {"frequency_cm-1": 163, "symmetry": "Bu (⊥ b)", "relative_intensity": 73, "raman_active": false, "kinetic_energy": "S 81%", "motion": "stretches Ag–S"}, {"frequency_cm-1": 176, "symmetry": "Ag", "relative_intensity": null, "raman_active": true, "kinetic_energy": "S 97%"}, {"frequency_cm-1": 195, "symmetry": "Au (∥ b)", "relative_intensity": 46, "raman_active": false, "kinetic_energy": "S 87%"}, {"frequency_cm-1": 202, "symmetry": "Bg", "relative_intensity": null, "raman_active": true, "kinetic_energy": "S 97%"}, {"frequency_cm-1": 211, "symmetry": "Ag", "relative_intensity": null, "raman_active": true, "kinetic_energy": "S 95%", "motion": "stretches Ag–S"}, {"frequency_cm-1": 212, "symmetry": "Bu (⊥ b)", "relative_intensity": 44, "raman_active": false, "kinetic_energy": "S 89%"}, {"frequency_cm-1": 234, "symmetry": "Ag", "relative_intensity": null, "raman_active": true, "kinetic_energy": "S 95%"}, {"frequency_cm-1": 242, "symmetry": "Bu (⊥ b)", "relative_intensity": 18, "raman_active": false, "kinetic_energy": "S 96%", "motion": "stretches Ag–S"}, {"frequency_cm-1": 257, "symmetry": "Ag", "relative_intensity": null, "raman_active": true, "kinetic_energy": "S 98%", "motion": "stretches Ag–S"}]}, "ground_state": {"method": "r²SCAN+rVV10", "program": "dft", "energy_above_hull_meV_per_atom": 10, "magnetic_order": "none"}, "notes_on_the_results": {"notes": ["The second strongest line, at 134 cm⁻¹, is 93% as strong as the strongest, so a small error could make them change places.", "The Born charges, as means over directions and each element's atoms, are 0.94 for Ag, 2.76 for Ba and −2.54 for S. A line's dipole needn't follow from the mean Born charges, since their principal values run from 2.04 to 3.19 for Ba."]}, "run_times": {"this_property": ["r²SCAN+rVV10 finite-difference Γ-point phonons with their ground state (9 atoms, 81 k-points): 56 s on 16 vCPUs (Intel Xeon).", "r²SCAN DFPT permittivity and Born charges with their ground state (9 atoms, 81 k-points, further k-points of its own for the field's response): 24 s on 16 vCPUs (AMD EPYC).", "Together these used 21 vCPU-minutes."]}}